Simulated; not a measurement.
{"formula": "Sc2SnSe4", "space_group": "Fd-3m", "property": "relaxed structure and formation energy", "method": {"name": "r²SCAN+rVV10", "program": "dft"}, "notes": ["A learned potential took the relaxation's first steps, and DFT finished it. No distortion of lower symmetry was looked for, except any that an order of spins or orbitals brings, so the crystal may be unstable against one.", "The values with spin–orbit coupling rest on a further run, with no atom moved. All the others leave it out.", "The hull is built from a list of measured and predicted phases of these elements, in the same method. Most of those were relaxed by a learned potential and then loosely by DFT, which in a few left the potential's cell as it was.", "In our tests the cohesive energies of 22 transition metals missed by 0.4 eV per atom on average, and a compound carries its elements' errors in proportion.", "The formation energy is relative to hcp Sc (ferromagnetic in r²SCAN+rVV10, unlike the real metal; the moments lower that metal by about 40 meV per Sc atom), grey Sn and trigonal Se."], "caution": "Some of these results are doubtful; see the notes after them.", "structure": {"origin_choice": 2, "cell": {"a": 11.507}, "sites": [["Sc", "16c", 0, 0, 0], ["Sn", "8b", 0.375, 0.375, 0.375], ["Se", "32e", 0.2356, 0.2356, 0.2356]], "relaxed_in": "r²SCAN+rVV10", "before_relaxation": {"source": "a calculated one from the Open Quantum Materials Database", "space_group": "Fd-3m", "origin_choice": 2, "cell": {"a": 11.6}, "sites": [["Sc", "16c", 0, 0, 0], ["Sn", "8b", 0.375, 0.375, 0.375], ["Se", "32e", 0.2353, 0.2353, 0.2353]]}}, "values": {"formation_energy_eV_per_atom": -1.445, "energy_above_hull_meV_per_atom": 103, "cohesive_energy_eV_per_atom": 4.69, "band_gap_eV": 0.69, "gap_is_direct": false, "least_direct_gap_eV": 0.97, "density_g_per_cm3": 4.57, "volume_Å3_per_atom": 27.2, "magnetic_order": "none", "formation_energy_with_spin_orbit_eV_per_atom": -1.441, "band_gap_with_spin_orbit_eV": 0.66, "least_direct_gap_with_spin_orbit_eV": 0.89, "dimensions_of_bonding": 3, "is_polar": false, "nearest_neighbours_Å": {"Sc–Se": 2.72, "Sn–Se": 2.78}, "neighbours": {"Sc": "6 Se at 2.72 Å [ScSe₆ octahedron, angles 83 to 97°]", "Sn": "4 Se at 2.78 Å [SnSe₄ tetrahedron]", "Se": "3 Sc at 2.72 Å and 1 Sn at 2.78 Å"}, "lowest_mixture_of_other_formulas": [{"formula": "Sc2Se3", "space_group": "Fddd", "share_of_atoms": 0.714, "formation_energy_eV_per_atom": -1.976, "structure_is_from": "the Materials Project"}, {"formula": "SnSe", "space_group": "Pnma", "share_of_atoms": 0.286, "formation_energy_eV_per_atom": -0.478, "structure_is_from": "the Materials Project"}], "energy_above_that_mixture_meV_per_atom": 103}, "notes_on_the_results": {"notes": ["With a gap as narrow as this crystal's, r²SCAN+rVV10 can put the wrong valley lowest, as it does in Ge.", "Through its 6 Se, Sc shares edges with 6 Sc, and corners with 6 Sn. Through its 4 Se, Sn shares corners with 12 Sc.", "Another structure of this formula, one built by analogy in space group Pnma, lies 71 meV per atom below the crystal. That structure has a formation energy of −1.515 eV per atom and 24.2 Å³ per atom, and is listed with 28 atoms in its primitive cell. On its own mesh of k-points, that structure's gap is 1.1 eV in r²SCAN+rVV10.", "No moments survive from a start with parallel spins.", "The band gap is indirect, from W to Γ. The least direct gap lies at a point near k = (1, 0.44, 0.06). Here k is in the reciprocal axes of the conventional cell.", "At its size, the gap in r²SCAN+rVV10 is typically 20 to 40% too narrow, by our tests, and can be under half the real one."], "on_the_method": {"known_error": "On compounds with a large volume per atom in our tests, it missed measured formation enthalpies by 0.06 eV per atom and volumes by 1.7% on average. Its competing phases and elements may have used any of our builds. Put on one zero, their energies agreed within 0.13 meV per atom in nine of ten, but about one magnetic run in fifty ended in another state."}}, "run_times": {"relaxation_and_ground_state": ["The learned potential PET-MAD, first guess at the structure, which DFT may not use (14 atoms): 14 s on 4 vCPUs (Intel Xeon).", "r²SCAN+rVV10 single point, 4 runs (14 atoms): from 8 s (3×3×3 k-mesh) to 14 s (3×3×3 k-mesh, spin-polarised) on 4 vCPUs (Intel Xeon), summing to 41 s.", "r²SCAN+rVV10 relaxation (14 atoms, 4×4×4 k-mesh, 4 steps): 4 s on 16 vCPUs (AMD EPYC).", "r²SCAN+rVV10 single point with band energies (14 atoms, 4×4×4 k-mesh, bands at 33 k-points): 4 s on 16 vCPUs (AMD EPYC).", "r²SCAN+rVV10 single point with band energies, 4 runs (14 atoms, 4×4×4 k-mesh): from 11 s (bands at 16 k-points) to 23 s (bands at 15 k-points) on 4 vCPUs, summing to 60 s.", "r²SCAN+rVV10+SOC single point with band energies (14 atoms, 3×3×3 k-mesh, bands at 11 k-points): 8 s on 16 vCPUs (AMD EPYC).", "Together these used 12 vCPU-minutes."]}}